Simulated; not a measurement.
{"formula": "MgRhIrIn", "space_group": "F-43m", "property": "orbital make-up of the electronic states", "method": {"name": "r²SCAN, with Löwdin's projections of the states", "program": "our DFT code", "known_error": "In our tests on 61 crystals, our DFT code and VASP agreed within 0.05 eV on a centre and 1 point on a share nine times in ten, but another choice of orbitals often changes a share by 10 to 60% of itself, and typically moves a centre by 0.1 eV, or by 0.3 for an early metal's d and 0.7 for a metal's p."}, "notes": ["Our DFT code projects the states on free atoms' orbitals, made orthogonal by Löwdin's method, and our own script averages over energy, so counts and shares are approximate.", "A shell's centre is the mean energy of the middle 80% of its filled states, over all its element's atoms, and its marks are the means around their 10% and 90% points. Its count includes its share of the bonds, so a formally empty shell has one too.", "Energies are from the Fermi level, and states are counted down to −12 eV, or −17 for In 5s and In 5p. A shell may have gaps between its marks, so its centre is a mean and needn't be a level. Weight in a distant band can pull a mark far out, and the centre too.", "Densities of states are of both spins, and are converged to about 5%, except beside narrow peaks and in dips. Those at the Fermi level are averaged over about 0.1 eV, so beside a steep edge they take in its tail.", "The rest of the states lies in shells that aren't named, such as most elements' outer s, or in no orbital, as between the atoms. Most metals' empty p shells aren't projected on, so their neighbours' counts and shares take in part of that weight.", "These states are calculated without spin–orbit coupling, which would split In 5p and Ir 5d."], "structure": {"cell": {"a": 6.305}, "sites": [["Mg", "4a", 0, 0, 0], ["Rh", "4c", 0.25, 0.25, 0.25], ["Ir", "4d", 0.75, 0.75, 0.75], ["In", "4b", 0.5, 0.5, 0.5]], "relaxed_in": "r²SCAN", "starting_structure": "a calculated one from the Alexandria database"}, "values": {"filled_shells": {"Rh 4d": {"electrons_per_atom": 8.6, "centre_eV": -2.03, "lower_mark_eV": -3.9, "upper_mark_eV": -0.8}, "Ir 5d": {"electrons_per_atom": 8.4, "centre_eV": -2.15, "lower_mark_eV": -4.0, "upper_mark_eV": -0.8}, "In 5s": {"electrons_per_atom": 1.2, "centre_eV": -6.49, "lower_mark_eV": -8.2, "upper_mark_eV": -2.7}, "In 5p": {"electrons_per_atom": 2.4, "centre_eV": -3.52, "lower_mark_eV": -5.9, "upper_mark_eV": -1.0}}, "states_at_the_fermi_level_per_eV_per_atom": 0.29, "mean_states_per_eV_per_atom_in_ranges_from_the_fermi_level": {"−1.5 to 0 eV": 1.15, "−0.3 to 0 eV": 0.33, "0 to 0.3 eV": 0.26, "0 to 1.5 eV": 0.3}, "shares_at_the_fermi_level_percent": {"Ir 5d": 35, "Rh 4d": 34, "In 5p": 15, "In 5s": 3, "the rest": 12}, "states_at_the_fermi_level_per_eV_per_atom_of_its_element": {"Rh 4d": 0.39, "Ir 5d": 0.4, "In 5s": 0.038, "In 5p": 0.17}}, "ground_state": {"method": "r²SCAN", "program": "our DFT code", "energy_above_hull_meV_per_atom": 21, "magnetic_order": "none"}, "notes_on_the_results": {"notes": ["Within 1.5 eV of the Fermi level the density of states, per eV and atom and averaged over about 0.1 eV, is highest (1.94) at −1.20 eV. It stays above half of that from −2.18 to −0.63 eV, which reaches beyond those 1.5 eV. Within 1.5 eV of the Fermi level it is lowest (0.14) at +0.65 eV."]}, "run_times": {"this_property": ["Our DFT code, r²SCAN single point with density of states (4 atoms, 10×10×10 k-mesh, 18×18×18 k-mesh for the density of states): 16 s on 4 vCPUs (AMD EPYC)."]}}